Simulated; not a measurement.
{"formula": "C8H12Cd2O11", "space_group": "P-1", "property": "spin–orbit splittings at the band edges", "method": {"name": "r²SCAN with spin–orbit coupling", "program": "dft", "known_error": "In our tests on 11 semiconductors with no atom heavier than tellurium, r²SCAN's split-off energies were typically 5% under the measured ones (in Carrier and Wei, arXiv:cond-mat/0403409), while its gaps are usually too narrow, and its spin splittings have had only one test against measurement (Sakano et al., arXiv:1205.3005)."}, "notes": ["The bands, and so the gap, were made self-consistent with spin–orbit coupling, with no atom moved.", "The crystal has an inversion, which with time reversal keeps every level twofold, so no band's spins are split.", "Coordinates of k are in the reciprocal axes of the conventional cell.", "The remaining notes are on the crystal's structure and ground state.", "The gap in r²SCAN+rVV10 is typically 20 to 30% too narrow, by our tests."], "structure": {"cell": {"a": 7.433, "b": 7.862, "c": 11.613, "alpha": 72.68, "beta": 86.64, "gamma": 66.64}, "sites": [["Cd", "2i", 0.0111, 0.3211, 0.2672], ["Cd", "2i", 0.39, 0.8555, 0.7409], ["H", "2i", 0.0209, 0.1361, 0.6412], ["H", "2i", 0.0821, 0.1252, 0.9033], ["H", "2i", 0.1268, 0.2803, 0.6142], ["H", "2i", 0.2217, 0.3459, 0.9348], ["H", "2i", 0.234, 0.8522, 0.1663], ["H", "2i", 0.3401, 0.8088, 0.0312], ["H", "2i", 0.3661, 0.4394, 0.8662], ["H", "2i", 0.3474, 0.5734, 0.395], ["H", "2i", 0.3935, 0.0654, 0.1037], ["H", "2i", 0.4113, 0.13, 0.8619], ["H", "2i", 0.4308, 0.2576, 0.6536], ["H", "2i", 0.431, 0.2335, 0.5086], ["C", "2i", 0.0102, 0.8053, 0.9329], ["C", "2i", 0.0252, 0.8911, 0.0308], ["C", "2i", 0.2308, 0.7889, 0.0944], ["C", "2i", 0.2575, 0.634, 0.5602], ["C", "2i", 0.2806, 0.5756, 0.1567], ["C", "2i", 0.3127, 0.959, 0.3777], ["C", "2i", 0.4117, 0.5957, 0.4689], ["C", "2i", 0.4776, 0.7627, 0.4226], ["O", "2i", 0.1338, 0.2398, 0.0747], ["O", "2i", 0.1281, 0.566, 0.5691], ["O", "2i", 0.146, 0.5341, 0.2099], ["O", "2i", 0.1398, 0.7855, 0.8573], ["O", "2i", 0.1426, 0.9749, 0.3557], ["O", "2i", 0.1404, 0.1498, 0.6592], ["O", "2i", 0.2762, 0.3794, 0.8562], ["O", "2i", 0.2663, 0.7296, 0.6286], ["O", "2i", 0.3492, 0.1102, 0.3584], ["O", "2i", 0.4553, 0.4575, 0.1526], ["O", "2i", 0.4671, 0.99, 0.8709]], "relaxed_in": "r²SCAN+rVV10", "starting_structure": "a measured one from the Crystallography Open Database"}, "values": {"r²SCAN_gap_without_the_coupling_eV": 4.91, "r²SCAN_gap_with_the_coupling_eV": 4.91, "valence_top_at": "zone-boundary point k = (0, 0, 0.5)", "conduction_bottom_at": "near k = (0.04, 0.04, −0.33)", "valence_spin_splitting_meV": 0, "valence_spin_splitting_coefficient_α_eV_Å": 0, "conduction_spin_splitting_meV": 0, "conduction_spin_splitting_coefficient_α_eV_Å": 0}, "ground_state": {"method": "r²SCAN+rVV10", "program": "dft", "energy_above_hull_meV_per_atom": 87, "magnetic_order": "none"}, "notes_on_the_results": {"notes": ["Without the coupling, neither edge is a threefold level that lies clear of the other bands, so no split-off energy is given."]}, "run_times": {"this_property": ["r²SCAN single point, 2 runs (66 atoms): 11 s (18 k-points) and 29 s (75 k-points) on 16 vCPUs (AMD EPYC).", "r²SCAN single point with band energies, 2 runs (66 atoms, 18 k-points): 22 s (bands at 25 k-points) and 51 s (bands at 95 k-points) on 16 vCPUs (AMD EPYC).", "r²SCAN+SOC single point with band energies (66 atoms, 18 k-points, with a search for the band edges over many further k-points): 27 s on 16 vCPUs (AMD EPYC).", "Together these used 37 vCPU-minutes."]}}